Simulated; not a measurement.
{"series": "Al(Me-amd)Cl2* → Al(Me-amd)Cl* + Cl* (Me-amd is N,N'-dimethylacetamidinate, C4H9N2), on the clean faces of conductors", "what_changes": "the face", "about": "These values are gathered from the members' own records, and the series may have further members that aren't given here. A pair of members is compared in the methods that have both. The methods disagree on it if two put it in opposite orders, each by more than any stated margin, and it's otherwise too close to tell if one is within that margin. Signs are counted likewise. A percentage is null where the mean size is within the margin. Agreement between methods doesn't show that they're right.", "quantities": [{"quantity": "the reaction's energy, in eV", "methods_and_checks": ["Plane-wave PAW DFT. rev-vdW-DF2 made the structures and vibrations, from starts that learned potentials proposed, and r²SCAN+rVV10, optB88-vdW and RPBE are single points on those structures. optB88-vdW is close kin to rev-vdW-DF2, so their agreement shows little, and RPBE has no dispersion, so it binds large fragments too weakly. A star marks what is adsorbed. Each fragment is alone in its cell on a clean face, where a film that grows is crowded and rough. Energies are electronic, with no zero-point energy unless they say so. Against 9 binding energies of H, O and small molecules on Ru, Rh and Ir, derived from measurements, the mean absolute error was 0.33 eV (29% of the mean size) in rev-vdW-DF2, 0.49 (43%) in r²SCAN+rVV10, 0.33 (29%) in optB88-vdW and 0.29 (25%) in RPBE. In rev-vdW-DF2, all of them were too strong. RPBE's error is mostly that of NH₃ and two alkanes, which it binds too weakly or not at all. In rev-vdW-DF2, 7 differences between them of over 0.2 eV (0.61 on average) were 25% off, and 100% had the right sign. So rev-vdW-DF2 missed our pass mark (0.2 eV and 25%, with differences under 50% off and 85% right in sign). Trends between faces are barely tested. No measured case had a halogen, a precursor or a large ligand, or was on Mo or a compound. In all 26 whole reactions that were checked against tabulated enthalpies (of metal halides, carbonyls and RuO₄), all four methods put the way from the gaseous precursor to the film too far uphill, by a mean 1.6 to 1.9 eV a molecule (47% to 57% of the mean size). Their spread doesn't show this error, and how it's shared among the steps is unknown."], "members": [{"member": "Al₃Sc(111)", "note": "Al(Me-amd)Cl2* has a pose 0.14 eV lower in rev-vdW-DF2 that counts as broken, though its Al–Cl distance is only 3.10 Å, so its energy depends on where a bond is taken to end.", "rev-vdW-DF2": -0.33, "r²SCAN+rVV10": -0.36, "optB88-vdW": -0.26, "RPBE": -0.5}, {"member": "CoAl(110)", "rev-vdW-DF2": -0.18, "r²SCAN+rVV10": -0.19, "optB88-vdW": -0.15, "RPBE": -0.77}, {"member": "IrAl(110)", "rev-vdW-DF2": 0.09, "r²SCAN+rVV10": -0.01, "optB88-vdW": 0.19, "RPBE": 0.1}, {"member": "NiAl(100)", "rev-vdW-DF2": -0.08, "r²SCAN+rVV10": -0.07, "optB88-vdW": -0.1, "RPBE": -0.25}, {"member": "NiAl(110)", "rev-vdW-DF2": 0.25, "r²SCAN+rVV10": 0.13, "optB88-vdW": 0.34, "RPBE": 0.21}, {"member": "Ni₂Al₃(10-11)", "rev-vdW-DF2": -0.36, "r²SCAN+rVV10": -0.33, "optB88-vdW": -0.37, "RPBE": -0.68}, {"member": "RhAl(110)", "rev-vdW-DF2": -0.12, "r²SCAN+rVV10": -0.11, "optB88-vdW": -0.12, "RPBE": -0.39}, {"member": "RuAl(100)", "rev-vdW-DF2": 0.35, "r²SCAN+rVV10": 0.77, "optB88-vdW": 0.22, "RPBE": 0.32}, {"member": "RuAl(110)", "rev-vdW-DF2": -0.03, "r²SCAN+rVV10": 0.0, "optB88-vdW": -0.03, "RPBE": -0.24}, {"member": "η₂-CuAl(001)", "rev-vdW-DF2": -0.54, "r²SCAN+rVV10": -0.48, "optB88-vdW": -0.63, "RPBE": -0.33}, {"member": "θ-CuAl₂(001)", "rev-vdW-DF2": 0.0, "r²SCAN+rVV10": 0.12, "optB88-vdW": -0.06, "RPBE": -0.23}, {"member": "θ-CuAl₂(101)", "rev-vdW-DF2": 0.08, "r²SCAN+rVV10": -0.04, "optB88-vdW": 0.12, "RPBE": 0.0}]}, {"quantity": "the barrier, as the rise from the reactants to the highest of them, the top and the products, in eV"}]}